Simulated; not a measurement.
{"formula": "Mg4HgS5", "space_group": "R3m", "property": "vacancy", "of": {"defect": "Mg vacancy", "site": ["Mg", "3a", 0, 0, 0.1969], "charge": 0}, "method": {"name": "r²SCAN supercell, relaxed in a fixed cell", "program": "dft", "known_error": "In 25 pure metals the vacancy's energy was 0.3 eV from the measured one on average and up to 1.1 eV off, and five vacancies other than O's in compounds with a gap were 0.2 to 1.1 eV too low; no alloy or metallic compound was checked, and of magnetic compounds only two oxides, whose O vacancies were 0.3 and 0.9 eV too high."}, "notes": ["It is in a supercell of 70 atoms that repeats every 10.7 Å.", "In the compound the chemical potential of Mg is at most its element's, and wherever it is lower, the vacancy costs less by as much.", "This functional tends to spread holes that may really be localised, with a distortion and a deep level, and no starting structure was made to localise a single one.", "Only the neutral defect was calculated, though in a crystal with a gap a charged one may cost less.", "An element's sites are numbered in the order in which the structure lists them.", "The values leave out spin–orbit coupling.", "The remaining notes are on the crystal's structure and ground state.", "The gap in r²SCAN is typically 20 to 30% too narrow, by our tests."], "caution": "Some of these results are doubtful; see the notes after them.", "structure": {"cell": {"a": 4.044, "c": 49.432}, "sites": [["Mg", "3a", 0, 0, 0], ["Mg", "3a", 0, 0, 0.1969], ["Mg", "3a", 0, 0, 0.3988], ["Mg", "3a", 0, 0, 0.7978], ["Hg", "3a", 0, 0, 0.597], ["S", "3a", 0, 0, 0.1472], ["S", "3a", 0, 0, 0.3492], ["S", "3a", 0, 0, 0.5454], ["S", "3a", 0, 0, 0.7482], ["S", "3a", 0, 0, 0.9505]], "relaxed_in": "r²SCAN", "starting_structure": "a calculated one from the Alexandria database"}, "values": {"formation_energy_with_its_atom_put_in_its_element_eV": 5.35, "the_same_with_no_atom_moved_eV": 5.67, "element_as": "hcp Mg (space group P6_3/mmc)", "change_of_net_moment_muB": null}, "ground_state": {"method": "r²SCAN", "program": "dft", "energy_above_hull_meV_per_atom": 38, "magnetic_order": "none"}, "notes_on_the_results": {"notes": ["Of the sites that DFT relaxed, the cheapest is Mg2.", "Relaxing moves the nearest atoms: 4 S by between 0.07 Å inwards and 0.07 Å outwards.", "It has no moment. A state with 1.0 μB lies 0.07 eV lower in this cell. It was set aside, since it lies higher once each has its estimated correction for band filling. That estimate is rough for such a vacancy, so its moment is unsure. The crystal's gap in r²SCAN is 1.72 eV, and the vacancy leaves 2.0 holes in the valence band or near it. Electrons or holes crowd the band of so small a cell, and an estimate of that, 0.88 eV, has been taken off the energy. Even so, the vacancy's energy can lie 0.5 eV from a lone one's.", "A learned potential (PET-OMat) gave DFT its first guesses. It also pushed the atoms around this vacancy to look for other minima, and the lowest that it reached in that way led DFT to a higher form. Six further starting structures for DFT, on three of the sites, had a new bond between two of the vacancy's anions. Those gave no clearly lower form. Also relaxed: Mg1 from its first guess, 0.12 eV higher (its largest move is S's 0.34 Å); Mg1 from a pushed guess, 0.55 eV higher, but 0.33 eV lower without our estimates for crowded bands (its largest move is S's 1.37 Å and its shortest new contact is S–S at 2.12 Å); Mg2 from a pushed guess, 0.62 eV higher, but 0.26 eV lower without our estimates for crowded bands (its largest move is S's 1.23 Å and its shortest new contact is S–S at 2.14 Å); Mg3 from its first guess, 0.27 eV higher; Mg4, 0.37 eV higher; Mg3 from a pushed guess, 0.84 eV higher; Mg2 from a starting structure with bonded anions, 1.08 eV higher; Mg1 from a starting structure with bonded anions, 1.17 eV higher; Mg3 from a starting structure with bonded anions, 1.27 eV higher; Mg3 from a starting structure with bonded anions, 1.46 eV higher."]}, "run_times": {"this_property": ["The learned potential PET-OMat, relaxations of a supercell with a vacancy (69 atoms, 4 defect positions): 35 s on 16 vCPUs (Intel Xeon).", "r²SCAN relaxation in a fixed cell, 14 runs (4 k-points): from 13 s (70 atoms, 5 steps) to 2.3 min (69 atoms, spin-polarised, 5 steps) on 16 vCPUs, summing to 12 min.", "r²SCAN relaxation in a fixed cell, 7 runs (69 atoms, 4 k-points): from 91 s (7 steps) to 8.7 min (10 steps) on 4 vCPUs, summing to 22 min.", "r²SCAN single point, 19 runs (69 atoms): from 18 s (12 k-points) to 69 s (4 k-points, spin-polarised) on 16 vCPUs, summing to 12 min.", "r²SCAN single point, 15 runs: from 16 s (10 atoms, 28 k-points) to 2.9 min (69 atoms, 4 k-points, spin-polarised) on 4 vCPUs, summing to 21 min.", "r²SCAN single point, 4 runs (69 atoms, 4 k-points, spin-polarised): 4 to 5 s each on one H100 GPU, summing to 17 s.", "Together these used 9.4 vCPU-hours and 17 s of an H100.", "Its runs, timed or not, include those on the perfect crystal, but not any shared ones behind its element's energy."]}}